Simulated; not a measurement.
{"formula": "DyPt2Ge2", "space_group": "P4/nmm", "property": "surface energy and work function", "of": {"face": "(0 0 1)", "terminations": ["Pt, with 2 Ge at 1.27 Å beneath it as cut", "Dy, with Ge at 1.16 Å beneath it as cut"]}, "method": {"name": "r²SCAN on a slab", "program": "our DFT code", "known_error": "In our r²SCAN tests, work functions were 0.2 eV too low on average and up to 0.7 (37 faces of 16 crystals), and five elements' mean surface energies within 21% of measurement; compounds' are untested."}, "notes": ["The surface stress is rough: in our test on one face of a metal, it went from 0.8 to 1.9 N/m with the mesh and the thickness.", "The cut breaks 21.9 Dy–Ge (3.31 Å), 21.9 Dy–Pt (3.27 Å) and 5.5 Pt–Ge (2.41 Å) bonds per nm², for the two new faces together.", "The slab's two sides differ, so its energy and stress are their means, and any pair of numbers is in the order of the terminations.", "The slab is bare and stoichiometric. A learned potential (PET-OMat) chose its cut and starting positions, from which r²SCAN relaxed it, with its middle held. A reconstruction may have been missed, and no other thickness was tried.", "The values leave out spin–orbit coupling.", "The remaining notes are on the crystal's structure and ground state.", "Dy is calculated as trivalent, with its 4f electrons held in the core, so their moment and levels are left out. Its PAW file is pslibrary's, regenerated with an added f projector that was set by agreement with VASP.", "The ground state's values with spin–orbit coupling are our DFT code's without it, plus the changes that VASP finds in r²SCAN, since our DFT code can't add it with our PAW files that hold 4f electrons in the core."], "structure": {"origin_choice": 2, "cell": {"a": 4.274, "c": 10.042}, "sites": [["Dy", "2c", 0.25, 0.25, 0.2485], ["Pt", "2a", 0.75, 0.25, 0], ["Pt", "2c", 0.25, 0.25, 0.6267], ["Ge", "2b", 0.75, 0.25, 0.5], ["Ge", "2c", 0.25, 0.25, 0.8669]], "relaxed_in": "r²SCAN", "starting_structure": "a calculated one from the Open Quantum Materials Database", "slab": {"atoms": 20, "thickness_A": 20.1, "surface_cell": {"a": 4.27, "b": 4.27, "gamma": 90.0}}}, "values": {"mean_surface_energy_J_per_m2": 1.55, "work_function_eV": [4.9, 2.52], "mean_tensile_surface_stress_averaged_over_directions_N_per_m": 0.5, "outer_atoms_move_out_from_slab_middle_A": [{"Pt": -0.06}, {"Dy": -0.48}]}, "ground_state": {"method": "r²SCAN", "program": "our DFT code", "energy_above_hull_meV_per_atom": 16, "magnetic_order_without_4f_moments": "none"}, "notes_on_the_results": {"notes": ["Another cut of this face gives 1.47 J/m², as the mean of its two sides.", "The remaining notes are on the crystal's structure and ground state.", "The crystal lies 16 meV per atom above another structure of this formula, one built by analogy with a form of LaPt₂Ge₂, in space group P2_1/c."]}, "run_times": {"this_property": ["The learned potential PET-OMat, first guess at the structure, which DFT may not use (10 atoms): 11 s on 4 vCPUs (AMD EPYC).", "The learned potential PET-OMat, screening and relaxations of candidate slabs, 3 runs (at most 112 atoms): from 42 s (1 face) to 4.9 min (13 faces) on 16 vCPUs (AMD EPYC), summing to 6.5 min.", "Our DFT code, r²SCAN relaxation in a fixed cell, 4 runs (cell with vacuum): from 33 s (20 atoms, 81 k-points, 5 steps) to 3.2 min (50 atoms, 24 k-points, 7 steps) on 16 vCPUs (Intel Xeon), summing to 5.9 min.", "Our DFT code, r²SCAN single point, 7 runs: from 7 s (10 atoms, 1,183 k-points) to 90 s (50 atoms, 45 k-points, cell with vacuum) on 16 vCPUs, summing to 5.0 min.", "Together these used 4.6 vCPU-hours.", "These runs were for 4 cuts of its faces together."]}}